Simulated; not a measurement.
{"formula": "Ag2HfF6", "space_group": "P-62m", "property": "point defect", "of": {"defect": "F vacancy", "site": ["F", "3g", 0.664, 0, 0.5]}, "method": {"name": "HSE06 supercell at one k-point, with the atoms held where r²SCAN left them after a search in PBEsol, and corrected for its size", "program": "VASP 6.6.1, with our DFT code for the band gap and the permittivities, and pydefect 0.10.1 for the correction", "known_error": "Seven anion vacancies' levels were 0.5 eV from measured ones on average."}, "notes": ["Only the nearest neighbours are listed, so longer bonds may be left out.", "The remaining notes are on the crystal's structure and ground state.", "r²SCAN puts Cu's and Ag's filled d levels too high, so such a compound's gap is typically 1 to 2 eV too narrow, and can close.", "With spin–orbit coupling a gap in r²SCAN is usually too narrow, so it needn't be nearer the real one than the gap without."], "caution": "Some of these results are doubtful; see the notes after them.", "values": {"host_band_gap_eV": 4.57, "stable_charges": [1, -1], "transition_levels": [{"charges": "+1/-1", "above_valence_band_eV": 3.75, "below_conduction_band_eV": 0.81}]}, "structure": {"cell": {"a": 6.143, "c": 3.411}, "sites": [["Ag", "2c", "1/3", "2/3", 0], ["Hf", "1b", 0, 0, 0.5], ["F", "3f", 0.2279, 0, 0], ["F", "3g", 0.664, 0, 0.5]], "relaxed_in": "r²SCAN", "starting_structure": "a calculated one, made by putting other elements into a structure from the Materials Project or the Crystallography Open Database and relaxing it with the learned potential PET-OMat"}, "ground_state": {"method": "r²SCAN", "program": "our DFT code", "energy_above_hull_meV_per_atom": 15, "magnetic_order": "none"}, "notes_on_the_results": {"notes": ["Charges from +1 to −1 were calculated, in a supercell of 81 atoms whose images lie 10.2 Å apart. There, at one mean-value k-point, away from Γ, VASP relaxed eight defect structures with PBEsol, and then, with r²SCAN, the best at each charge that the defect held. A relaxation stops, often at its first step in the second functional, once it is predicted to gain under 4 meV more in the first or 8 meV in the second, and that gain is counted. One that runs out of steps may have up to 50 meV left. The size correction (after Kumagai and Oba) uses a static permittivity of 7.4 to 13.4 by axis. Of two sites it is on the one that is lowest at a charge of +1, by 0.13 eV in PBEsol. Its other charges were started only there, and on another site its levels may differ.", "VASP then ran HSE06 on three of the defect's structures and on the perfect cell, with the atoms held. Those are the states that were stable in r²SCAN or might become so, and the hybrid hasn't tested any other charge. The valence-band top is the perfect cell's highest level, moved by r²SCAN's step from its k-point to the true top, and the gap of 4.6 eV is HSE06's by our DFT code. These values leave out spin–orbit coupling, which narrows the ground state's gap by 0.21 eV.", "As the Fermi level rises through the gap, the defect's charge goes from +1 to −1. (+1/−1) lies 3.75 eV above the valence-band top and 0.81 eV below the conduction-band bottom. It takes more than one electron at once (negative U), and there the charge 0 lies 0.25 eV higher.", "Counting from the valence-band top, the study from r²SCAN's energies, in the same gap, has (+1/−1) at 3.56 eV.", "At a charge of +1, its nearest Hf (at first 2.06 Å away) moves about 0.35 Å outwards, and its 4 nearest F (at first 2.50 Å away) move about 0.2 Å inwards. At a charge of −1, one Ag atom nearby moves 1.1 Å towards the site, and then has 5 F at 2.47 to 2.93 Å and 3 Ag at 2.69 to 2.83 Å, while one other Ag atom moves 1.1 Å towards the site.", "HSE06 often makes so wide a gap too narrow, by a few tenths of an eV or, in the widest, by over 2 eV, so levels may lie further from one edge or both than is given, and one just inside the true gap may be missed.", "The remaining notes are on the crystal's structure and ground state.", "The crystal lies 15 meV per atom above another structure of this formula, one built by analogy with a form of K₂HfF₆, in space group C2/c."]}, "run_times": {"this_property": ["Our DFT code, r²SCAN single point (9 atoms, 112 k-points): 7 s on 4 vCPUs (Intel Xeon 6975P-C).", "Our DFT code, HSE06 single point with band energies (9 atoms, 54 k-points, bands at 1 k-point): 14 s on 16 vCPUs (AMD EPYC).", "Our DFT code, r²SCAN single point with band energies (9 atoms, 225 k-points, bands at 4 k-points): 7 s on 4 vCPUs (Intel Xeon 6975P-C).", "Our DFT code, r²SCAN DFPT Γ-point phonons, permittivity and Born charges with their ground state (9 atoms, 112 k-points, further k-points of its own for the field's response): 44 s on 4 vCPUs (AMD EPYC).", "pydefect, finite-size charge corrections, 9 runs: 2 to 4 s each on 4 vCPUs, summing to 23 s.", "Its runs, timed or not, include those on the perfect crystal, and the semilocal search for the defect's structures."]}}